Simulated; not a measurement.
{"formula": "Ba3Pt2O7", "space_group": "Cc", "property": "magnetic ground state among collinear orders", "method": {"name": "r²SCAN", "program": "dft", "known_error": "On oxides and halides that come out as metals without a U in our tests, it told rightly whether a magnet has a net moment or is an antiferromagnet in 25 of 44, and gave moments to 32 of 38 that have no magnetic order. Its competing phases and elements may have used any of our builds. Put on one zero, their energies agreed within 0.13 meV per atom in nine of ten, but about one magnetic run in fifty ended in another state."}, "notes": ["The moments are spins alone, and a site's is that within a sphere whose radius is about 0.4 of its atom's shortest bond.", "A label such as Pt1 counts that element's sites, in the structure's order.", "The values with spin–orbit coupling rest on a further run, with no atom moved and the spins started along c. All the others leave it out.", "Without a U, r²SCAN can turn an insulating oxide or halide with moments into a metal.", "The magnetic orders were compared without spin–orbit coupling, which is strong on Pt, and can change which is lowest.", "r²SCAN can give a metal moments that are too large, or that the real one lacks, and can choose the wrong order."], "caution": "Some of these results are doubtful; see the notes after them.", "values": {"magnetic_order": "ferromagnetic", "kind_of_order_is_decided_in_this_method": false, "net_moment_μB_per_formula_unit": 1.0, "magnetisation_T": 0.06, "site_moments_μB": {"Pt1": 0.21, "Pt2": 0.31, "Pt3": 0.06, "Pt4": 0.05, "O1": 0.03, "O2": 0.04, "O3": 0.03, "O4": 0.05, "O6": 0.27, "O7": 0.12, "O8": 0.05, "O9": 0.04, "O10": 0.1, "O11": 0.14, "O13": 0.11}, "spin_polarisation_at_fermi_level_percent": -99, "whole_band_gap_of_the_insulating_spin_eV": 1.17, "with_spin_orbit": {"sizes_of_spin_moments_μB": {"Pt": {"from": 0.05, "to": 0.26}, "O": {"from": 0.01, "to": 0.24}}, "net_spin_moment_μB_per_formula_unit": 0.86}, "without_it_on_the_same_k_points": {"sizes_of_spin_moments_μB": {"Pt": {"from": 0.05, "to": 0.31}, "O": {"from": 0.01, "to": 0.27}}, "net_spin_moment_μB_per_formula_unit": 1.0}, "list_of_orders": [{"order": "parallel spins", "energy_meV_per_magnetic_atom": 0}, {"order": "spins opposed in none of the Pt2–Pt2 pairs at 4.39 Å, none of the Pt1–Pt2 pairs at 5.27 Å and all at 6.19 Å", "energy_meV_per_magnetic_atom": 1.4}, {"order": "spins opposed in all of the Pt2–Pt2 pairs at 4.39 Å, none of the Pt1–Pt2 pairs at 5.27 Å and none at 6.19 Å", "energy_meV_per_magnetic_atom": 4.5}]}, "structure": {"cell": {"a": 10.17, "b": 17.544, "c": 8.728, "beta": 90.67}, "sites": [["Ba", "4a", 0, 0.0033, 0], ["Ba", "4a", 0.0047, 0.3288, 1.0036], ["Ba", "4a", 0.1387, 0.4879, 0.7286], ["Ba", "4a", 0.1542, 0.1512, 0.2355], ["Ba", "4a", 0.162, 0.1674, 0.7481], ["Ba", "4a", 0.494, 0.1696, 0.9919], ["Pt", "4a", 0.2704, 0.333, 0.2457], ["Pt", "4a", 0.3359, 0.0137, 0.8549], ["Pt", "4a", 0.3331, 0.3326, 0.5843], ["Pt", "4a", 0.3371, 0.3365, 0.9067], ["O", "4a", 0.001, 0.1682, 0.9744], ["O", "4a", 0.0075, 0.4813, 0.4702], ["O", "4a", 0.0089, 0.1567, 0.5145], ["O", "4a", 0.1541, 0.0064, 0.7557], ["O", "4a", 0.1751, 0.3299, 0.7462], ["O", "4a", 0.2623, 0.0903, 0.9848], ["O", "4a", 0.2635, 0.4039, 0.4236], ["O", "4a", 0.2623, 0.4068, 0.0659], ["O", "4a", 0.2664, 0.2586, 0.4255], ["O", "4a", 0.2737, 0.2625, 0.0656], ["O", "4a", 0.3849, 0.0876, 0.3037], ["O", "4a", 0.3948, 0.4109, 0.7429], ["O", "4a", 0.3984, 0.0937, 0.7262], ["O", "4a", 0.4073, 0.2626, 0.7486]], "relaxed_in": "r²SCAN", "starting_structure": "a calculated one from the Materials Project"}, "ground_state": {"method": "r²SCAN", "program": "dft", "energy_above_hull_meV_per_atom": 85}, "notes_on_the_results": {"notes": ["By their coarse meshes of k-points, the list's energies can be several meV off.", "The polarisation is averaged over about 0.1 eV, and is negative since it favours the minority spin.", "The magnetic order is undecided, since the lowest states are too close to rank with confidence. One of them has opposed spins and no net moment, and the values are for another.", "This is the lowest state found from 12 collinear starts. The list's distances and energies, per magnetic atom, are from rougher runs with fewer k-points, on the structure relaxed from parallel spins. With the full k-points, and relaxed only where that promised a gain, the best other state lies 1.3 meV per magnetic atom higher. The list leaves out further states, from +4.7 up. The atoms that count as magnetic here are half of the Pt.", "The ground state's Fermi level lies about 0.5 eV below a gap of about 0.5 eV, with 4 holes between them for every 48 atoms. It is a half-metal, with its gap in the majority spin."]}}